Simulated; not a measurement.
{"formula": "KFe3Cl8", "space_group": "C2/m", "property": "magnetic ground state among collinear orders", "method": {"name": "r²SCAN+U+rVV10 (U = 2.5 eV on Fe)", "program": "dft", "known_error": "On oxides and halides with a U in our tests, it told rightly whether a magnet has a net moment or is an antiferromagnet in 158 of 184, missed measured ordered moments by 0.3 μB on average, and gave an order to 10 of 11 that really have none. Its competing phases and elements may have used any of our builds. Put on one zero, their energies agreed within 0.13 meV per atom in nine of ten, but about one magnetic run in fifty ended in another state."}, "notes": ["The moments are spins alone, and a site's is that within a sphere whose radius is about 0.4 of its atom's shortest bond.", "A label such as Fe1 counts that element's sites, in the structure's order."], "caution": "Some of these results are doubtful; see the notes after them.", "structure": {"cell": {"a": 9.848, "b": 7.113, "c": 8.886, "beta": 97.12}, "sites": [["K", "2a", 0, 0, 0], ["Fe", "2c", 0, 0, 0.5], ["Fe", "4i", 0.386, 0, 0.7171], ["Cl", "4i", 0.2447, 0, 0.4947], ["Cl", "4i", 0.3127, 0, 0.9428], ["Cl", "8j", 0.0237, 0.2425, 0.7064]], "relaxed_in": "r²SCAN+U+rVV10 (U = 2.5 eV on Fe)", "starting_structure": "a calculated one from the Alexandria database"}, "values": {"magnetic_order": "ferrimagnetic", "kind_of_order_is_decided_in_this_method": false, "net_moment_μB_per_formula_unit": 5.0, "magnetisation_T": 0.19, "site_moments_μB": {"Fe1": -3.56, "Fe2": 3.7, "Cl1": 0.05, "Cl2": 0.1, "Cl3": 0.06}, "spin_polarisation_at_fermi_level_percent": -100, "whole_band_gap_of_the_insulating_spin_eV": 3.24, "list_of_orders": [{"order": "the ground state's order (spins opposed in all of the Fe1–Fe2 pairs at 4.05 Å, all at 4.26 Å and none of the Fe2–Fe2 pairs at 5.25 Å)", "energy_meV_per_magnetic_atom": -43}, {"order": "spins opposed in all of the Fe1–Fe2 pairs at 4.05 Å, all at 4.26 Å and all of the Fe2–Fe2 pairs at 5.25 Å", "energy_meV_per_magnetic_atom": -42}, {"order": "spins opposed in all of the Fe1–Fe2 pairs at 4.05 Å, half at 4.26 Å and none of the Fe2–Fe2 pairs at 5.25 Å", "energy_meV_per_magnetic_atom": -27}, {"order": "parallel spins", "energy_meV_per_magnetic_atom": 0}]}, "ground_state": {"method": "r²SCAN+U+rVV10", "program": "dft", "energy_above_hull_meV_per_atom": 81}, "notes_on_the_results": {"notes": ["By their coarse meshes of k-points, the list's energies can be several meV off.", "The polarisation is averaged over about 0.1 eV, and is negative since it favours the minority spin.", "The magnetic order is undecided, since the lowest states are too close to rank with confidence. One of them has opposed spins and no net moment, and the values are for another. Spins are opposed in all of the Fe1–Fe2 pairs at 4.04 Å and in all at 4.26 Å.", "This is the lowest state found from 14 collinear starts. The list's distances and energies, per Fe, are from rougher runs with fewer k-points, on the structure relaxed from parallel spins. With the two compared states relaxed and with the full k-points, this state lies 45 meV per Fe below parallel spins. The list leaves out further states, from −26 up.", "The electrons with a U may settle in several states, and this is the lowest that a search found in this cell.", "The ground state's Fermi level lies about 0.1 eV above a gap of about 0.5 eV, with 1 electron between them for every 12 atoms, and about 0.1 eV below a gap of about 1.5 eV, with 1 hole between them for every 12 atoms. It is a half-metal, with its gap in the majority spin.", "The crystal comes out as a metal with its U, which suits insulators: a U favours moments, and an order of charges or orbitals that would open a gap can be missed."]}}